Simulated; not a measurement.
{"formula": "Ti3AlC", "space_group": "Cmcm", "property": "plasma frequency and Fermi velocity", "method": {"name": "r²SCAN", "program": "The DFT code and BoltzTraP2 26.3.1", "known_error": "In our tests on 28 metals, its plasma frequencies missed the measured ones by 13% in the median and were mostly too high, most of all in the magnets Fe and FeSn, at 1.7 and 2.6 times the measured."}, "notes": ["BoltzTraP2 interpolated the bands from 264 irreducible k-points. The sums over the Fermi surface are at 300 K, without spin–orbit coupling. The plasma frequency is Drude's, unscreened. All electrons are taken to have one mean free path λ, which isn't calculated. Correlations that make electrons heavier are left out."], "structure": {"cell": {"a": 3.11, "b": 10.825, "c": 8.527}, "sites": [["Ti", "4c", 0, 0.0335, 0.25], ["Ti", "8f", 0, 0.3728, 0.0354], ["Al", "4c", 0, 0.7502, 0.25], ["C", "4a", 0, 0, 0]], "relaxed_in": "r²SCAN", "starting_structure": "a calculated one from the Open Quantum Materials Database"}, "values": {"plasma_frequency_eV": 3.64, "rms_fermi_velocity_1e5_m_per_s": 3.27, "resistivity_times_mean_free_path_1e-16_ohm_m2": 13.0, "lowest_plasma_frequency_eV": 1.91, "highest_plasma_frequency_eV": 5.07, "resistivity_times_mean_free_path_along_best_axis_1e-16_ohm_m2": 7.05, "resistivity_times_mean_free_path_along_worst_axis_1e-16_ohm_m2": 39.1}, "ground_state": {"method": "r²SCAN", "program": "dft", "energy_above_hull_meV_per_atom": 0, "magnetic_order": "none"}, "notes_on_the_results": {"notes": ["The plasma frequency is 5.07 eV along a, 3.23 along c and 1.91 along b, with a root mean square of 3.64. On their own k-mesh, these sums have 0.68 states per eV and atom at the Fermi level.", "The resistivity times λ is 7.05 × 10⁻¹⁶ Ω m² along a, 15.7 along c and 39.1 along b, with a harmonic mean of 13.0."]}, "run_times": {"this_property": ["r²SCAN single point with band energies, 3 runs (10 atoms, 432 k-points): from 8 s (bands at 114 k-points) to 15 s (bands at 320 k-points) on 16 vCPUs (AMD EPYC), summing to 34 s.", "BoltzTraP2, band interpolation and Boltzmann transport, 2 runs (10 atoms, 7 bands): 3 s (114 irreducible k-points) and 5 s (264 irreducible k-points) on 4 vCPUs (Intel Xeon).", "Together these used 9.6 vCPU-minutes."]}}